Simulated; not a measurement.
{"formula": "Eu4OBr6", "space_group": "P6_3mc", "property": "barrier to an ion's migration", "of": {"ion": "Br", "charge": -1, "mechanism": "vacancy", "path": "the easiest"}, "method": {"name": "HSE06 in a supercell, on paths from nudged elastic bands in the learned potential PET-OMat", "program": "The DFT code, with UPET 0.3.1 and ASE 3.30 for the paths", "known_error": "In our tests on 21 barriers of charged defects in insulators, nearly all of them vacancies, HSE06 missed the measured one by 0.16 eV on average and was too low in 17, where r²SCAN missed by 0.13 eV; none of those tests was on a magnet."}, "notes": ["The barrier is the least energy, above the lowest form of one isolated vacancy, at which the hops that were found join into an endless path. The energy to make the vacancy, its binding to other defects, and zero-point motion are left out.", "The potential's own figures come from structures that the learned potential PET-OMat relaxed and DFT didn't. The potential was trained on PBE, and has no notion of charge.", "HSE06 samples the supercell's whole zone with one special k-point.", "An element's sites are numbered in the order in which the structure lists them.", "The search follows a limited number of forms and hops, and can miss a lower path.", "Fixed settings of the search for hops, unless a run says otherwise: BFGS relaxes the defect's forms to 0.015 eV/Å or for 150 steps, whichever comes first. Each hop is first relaxed halfway along, in up to 5 of the roomiest ways past the atoms in between. Only hops that may bear on a barrier, and a few more, get a band, by one of those ways. Another way gets one only if its middle lies below that band's top, so a lower way can be missed. A band starts with 5 to 9 images between its ends, and has springs of 1 eV/Å² and the improved tangent. FIRE moves it to 0.3 eV/Å or for 25 steps, and then, with its top image climbing and looser limits for the others, to 0.04 eV/Å or for 80 steps. A band that passes a resting place is split there. A top image that hasn't settled is then moved on its own, by BFGS. A hop is given up if its ends relax to other places, if over 0.12 eV/Å is left on its top image, or if an atom jumps over 2.2 Å between images. In a larger cell BFGS relaxes each form and saddle to 0.01 eV/Å or for 110 steps, with a saddle kept from moving along its unstable mode, or along its band if none is found. It counts as lost there if its fastest atom's distance to one of its 4 nearest neighbours changes by over 0.3 Å. Any band still running 120 minutes into the search is stopped, and so is any relaxation at 180 minutes.", "Fixed settings of the denser bands in PET-OMat: up to 12 hops that still have no saddle, and may decide the easiest path or the barrier that was asked for, get such bands from two starts, and keep the lower. Those have 7 to 35 images between their ends, whatever number the run has set, and springs of 5 eV/Å². FIRE moves them whole for up to 250 steps, and only then do their top images climb, by BFGS. They are given up 220 minutes into the search, and in this potential the search's other two limits on time are 180 minutes longer than usual.", "Fixed settings of DFT's correction of a hop: it takes up to 10 quasi-Newton steps, which start from the potential's force constants and move no atom over 0.2 Å. They end once the next is predicted to change the energy by under 0.02 eV, or 0.06 after the last that is allowed, and that change is added. A saddle whose first forces reach 0.15 eV/Å (rms) is also tested by a step off it, if any step is left. HSE06 takes its own such steps after the semilocal functional's, from that one's geometry and force constants wherever it has settled the cell.", "The remaining notes are on the crystal's structure and ground state.", "r²SCAN can make the volume of a compound of divalent Eu 5% too small.", "r²SCAN puts europium's filled 4f states too high, so the real gap may be much wider than r²SCAN's.", "r²SCAN+rVV10 can choose the wrong magnetic order, or give one to a crystal that really has none."], "caution": "Some of these results are doubtful; see the notes after them.", "values": {"barrier_eV": 0.46, "path_crosses_the_crystal": "in all three directions", "hops_calculated_in_DFT": [{"between": "Br1 and Br2", "length_Å": 3.6, "direction": "along ⟨1 −1 1⟩", "saddle_above_the_lowest_form_eV": 0.4}, {"between": "Br1 and Br2", "length_Å": 3.75, "saddle_above_the_lowest_form_eV": 0.46}, {"between": "Br1 and Br1", "length_Å": 4.02, "direction": "along a", "saddle_above_the_lowest_form_eV": 0.52}], "energy_above_the_lowest_form_eV": {"Br1": 0.0, "Br2": 0.08}, "neighbours_of_the_moving_ion": {"at_the_limiting_saddle": "3 Eu at 2.97 to 3.19 Å, 1 more Eu at 4.07 Å and 3 O at 4.19 to 4.52 Å", "nearest_other_atom_there": "Br at 3.33 Å", "nearest_Eu_there_had_they_not_moved": "2.66 to 3.27 Å", "nearest_Eu_when_it_is_on_its_lattice_site": "5 at 3.11 to 3.34 Å"}, "by_the_learned_potential_alone": {"barrier_without_size_correction_eV": 0.53, "energies_along_the_limiting_hop_without_size_correction_eV": [0.06, 0.14, 0.31, 0.48, 0.53, 0.45, 0.28, 0.09, 0.0], "limiting_hop_bows_by_Å": 0.3}}, "structure": {"cell": {"a": 9.734, "c": 7.421}, "sites": [["Eu", "2b", "1/3", "2/3", 0], ["Eu", "6c", 0.2002, 0.7998, 0.4151], ["O", "2b", "1/3", "2/3", 0.3149], ["Br", "6c", 0.1376, 0.8624, 0.028], ["Br", "6c", 0.4668, 0.5332, 0.7102]], "relaxed_in": "r²SCAN+rVV10", "starting_structure": "a measured one from the Crystallography Open Database"}, "ground_state": {"method": "r²SCAN+rVV10", "program": "dft", "energy_above_hull_meV_per_atom": 0, "magnetic_order": "ferromagnetic"}, "notes_on_the_results": {"notes": ["The supercell has 66 atoms and repeats every 12.2 Å, with the crystal's lattice held. The vacancy is made by removing Br⁻, against a uniform background charge, so no polaron goes with it. The lattice is r²SCAN+rVV10's, and HSE06's own could give another barrier. Nothing is added to HSE06 for the dispersion forces that the ground state's method has. The potential has no notion of charge, so its own energies may be those of another charge.", "As the potential relaxes it in this supercell, without DFT, the vacancy is lowest at Br2. It is 0.05 eV higher at Br1.", "The potential's figures are counted from its own lowest form, which it puts 0.05 eV below the one that is lowest in HSE06.", "The barrier isn't corrected for the strain between the defect and its periodic copies, which is often worth 0.1 eV. The potential's correction, from a cell of 264 atoms (20.8 Å), wasn't applied, since its energies shift there against each other by up to 0.10 eV, which for an anion's vacancy may come from a change of its charge in the potential, and not from strain. With the larger cell's energies, the potential's own barrier would go from 0.53 to 0.48 eV. No elastic band was run there, and its forms and saddles were only relaxed again, so one of them may have turned into another.", "For comparison, r²SCAN+rVV10 by the DFT code puts the limiting saddle 0.51 eV above the same form of the vacancy, in the same supercell, where HSE06 has 0.46. r²SCAN+rVV10's forces were already small for the saddle, which it left as the potential had relaxed it.", "The supercell's net moment is 168.0 μB with the vacancy at rest, and 168.0 at the saddle. Each was started from one pattern of spins, and other states of the spins or orbitals, which weren't searched, could shift the barrier.", "On the vacancy as r²SCAN+rVV10 had relaxed it, HSE06 found forces of 0.04 eV/Å (rms), for which the change from relaxing, under 0.02 eV, was only estimated. On the saddle as the potential had relaxed it, HSE06 found forces of 0.07 eV/Å (rms), and took 1 step, which moved atoms by up to 0.11 Å.", "Of 7 candidate hops, the potential has a finished band for 6. With no correction for the cell's size, it has the limiting hop's top at 0.53 eV. The lowest hops that this calculation left to the potential are one from Br1 to Br1, of 4.38 Å, with its top at 0.66 eV; one from Br2 to Br2, of 3.90 Å along a, at 0.77 eV; one from Br2 to Br2, of 3.88 Å, at 0.96 eV. Those with no finished band include one from Br1 to Br2, of 5.35 Å along ⟨2 −1 1⟩, whose roughly relaxed middle lies at 2.08 eV.", "To the potential this lattice is squeezed, with a mean pressure of 1.7 GPa, which can shift its own values. PET-OMat takes no spins as input, and learned mostly from parallel ones.", "In the supercell the potential has 0.53 eV for the saddle that limits its own easiest path, and on the same structures, with no atom moved, a second potential, MACE-MPA-0, has 0.40 eV."]}, "run_times": {"this_property": ["PBEsol+U single point (22 atoms, 2×2×2 k-mesh, spin-polarised): 20 s on 4 vCPUs (Intel Xeon).", "HSE06 single point, 11 runs (spin-polarised): from 48 s (22 atoms, 2×2×2 k-mesh) to 12 min (65 atoms, 1 k-point, charged cell) on 16 vCPUs, summing to 56 min.", "r²SCAN+rVV10 single point (22 atoms, 2×2×2 k-mesh, spin-polarised): 47 s on 4 vCPUs (Intel Xeon).", "r²SCAN+rVV10 single point, 9 runs (65 atoms, 1 k-point, spin-polarised, charged cell): 25 to 71 s each on 16 vCPUs, summing to 7.7 min.", "The learned potential PET-OMat, relaxations and nudged elastic bands for a vacancy's hops, then single points of the smaller cell in MACE-MPA-0 (65 atoms, at least 6 paths, minima and saddles relaxed again with 263 atoms): 76 s on 16 vCPUs (Intel Xeon).", "The learned potential PET-OMat, finite-difference Hessian to precondition DFT's steps, 5 runs (65 atoms): 28 to 33 s each on 4 vCPUs (Intel Xeon), summing to 2.5 min.", "Together these used 18 vCPU-hours."]}}